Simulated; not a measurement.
{"formula": "C10H6Cl6CuN2", "space_group": "C2/c", "property": "electric field gradients and quadrupole couplings", "method": {"name": "r²SCAN+rVV10", "program": "dft", "known_error": "In our tests on 74 crystals, none a known magnet or with a U, 83 quadrupole couplings lay typically 10% from the measured ones, but small ones can be far off, and in four salts with nearly degenerate d orbitals Fe's Mössbauer splittings were mostly 1.6 to 3 times too large."}, "notes": ["The gradients are for atoms at rest. Vzz is the tensor's principal value of largest size. A coupling is the size of eQVzz/h, for the isotope's tabulated quadrupole moment Q (Stone, IAEA, INDC(NDS)-0833, 2021). A site's number counts its element's sites in the structure's order.", "The gradients are those of the magnetic state, whose order, uneven filling of the orbitals or slight distortion can give a site a gradient or an asymmetry that the structure's symmetry forbids. Where it makes a site's atoms differ, the largest is given. An NQR line leaves out the hyperfine field of that order, which would split it.", "Our tests had no ²H, and no ¹⁴N in a molecule. Where water or a CH₃, NH₃ or NH₄ group turns, a measured coupling is an average, and can be far smaller.", "The remaining notes are on the crystal's structure and ground state.", "r²SCAN binds monovalent Cu in halides too weakly against divalent Cu and the metal, by 0.3 to 0.5 eV for each Cu atom in our tests against measurement. So it makes the real CuCl, CuBr and CuI unstable, and halides with less Cu too stable.", "Without a U, the gap in r²SCAN+rVV10 of a compound with moments on an open d shell can be several times too narrow.", "r²SCAN+rVV10 can choose the wrong magnetic order, or give one to a crystal that really has none."], "caution": "Some of these results are doubtful; see the notes after them.", "values": {"sites": {"Cu": {"Vzz_1e21_V_per_m2": -9.07, "asymmetry": 0.4, "Vzz_axis": "along b", "isotope": "63Cu", "quadrupole_coupling_size_MHz": 48.3, "highest_NQR_line_MHz": 24.8}, "C1": {"Vzz_1e21_V_per_m2": 4.02, "asymmetry": 0.28}, "C2": {"Vzz_1e21_V_per_m2": -2.42, "asymmetry": 0.48}, "C3": {"Vzz_1e21_V_per_m2": 2.6, "asymmetry": 0.38}, "C4": {"Vzz_1e21_V_per_m2": -3.15, "asymmetry": 0.57}, "C5": {"Vzz_1e21_V_per_m2": -2.79, "asymmetry": 0.84}, "N": {"Vzz_1e21_V_per_m2": -5.23, "asymmetry": 0.25, "isotope": "14N", "quadrupole_coupling_size_MHz": 2.58, "highest_NQR_line_MHz": 2.1}, "H1": {"Vzz_1e21_V_per_m2": 2.76, "asymmetry": 0.05, "isotope": "2H", "quadrupole_coupling_size_MHz": 0.191, "highest_NQR_line_MHz": 0.146}, "H2": {"Vzz_1e21_V_per_m2": 2.83, "asymmetry": 0.06, "isotope": "2H", "quadrupole_coupling_size_MHz": 0.196, "highest_NQR_line_MHz": 0.15}, "H3": {"Vzz_1e21_V_per_m2": 2.77, "asymmetry": 0.08, "isotope": "2H", "quadrupole_coupling_size_MHz": 0.191, "highest_NQR_line_MHz": 0.147}, "Cl1": {"Vzz_1e21_V_per_m2": 35.8, "asymmetry": 0.12, "isotope": "35Cl", "quadrupole_coupling_size_MHz": 70.7, "highest_NQR_line_MHz": 35.4}, "Cl2": {"Vzz_1e21_V_per_m2": 36.4, "asymmetry": 0.11, "isotope": "35Cl", "quadrupole_coupling_size_MHz": 71.8, "highest_NQR_line_MHz": 36.0}, "Cl3": {"Vzz_1e21_V_per_m2": 13.3, "asymmetry": 0.25, "isotope": "35Cl", "quadrupole_coupling_size_MHz": 26.2, "highest_NQR_line_MHz": 13.2}}}, "structure": {"cell": {"a": 7.9, "b": 12.452, "c": 14.493, "beta": 92.27}, "sites": [["Cu", "4e", 0, 0.2015, 0.25], ["C", "8f", 0.0008, 0.2504, 0.5755], ["C", "8f", 0.0562, 0.3144, 0.0774], ["C", "8f", 0.0662, 0.3289, 0.9829], ["C", "8f", 0.0778, 0.162, 0.5367], ["C", "8f", 0.0855, 0.1536, 0.4418], ["N", "8f", 0.0173, 0.2289, 0.3856], ["H", "8f", 0.0067, 0.2588, 0.8505], ["H", "8f", 0.1269, 0.3993, 0.9555], ["H", "8f", 0.1465, 0.0868, 0.4088], ["Cl", "8f", 0.1389, 0.4096, 0.1522], ["Cl", "8f", 0.1621, 0.0619, 0.6068], ["Cl", "8f", 0.235, 0.3591, 0.7572]], "relaxed_in": "r²SCAN+rVV10", "starting_structure": "a measured one from the Crystallography Open Database"}, "ground_state": {"method": "r²SCAN+rVV10", "program": "dft", "energy_above_hull_meV_per_atom": 234, "magnetic_order": "antiferromagnetic"}, "notes_on_the_results": {"notes": ["By Löwdin's projections, Cu's d orbitals hold 9.38 electrons, and dxy + dx²−y² − (dxz + dyz)/2 − dz² is −0.53, with z along the axis of Vzz. These counts move charge from anions to cations, so they compare only between sites with like neighbours, and to about 0.03 electron. A positive imbalance makes Vzz more positive, but uneven p orbitals, which aren't counted, often outweigh it.", "Where the asymmetry is near 1, Vzz's sign and axis say little.", "The remaining notes are on the crystal's structure and ground state.", "Its volume ends 5% smaller than in the measured structure from which it began. The calculation leaves out thermal and zero-point expansion."]}, "run_times": {"this_property": ["r²SCAN+rVV10 single point with electric field gradients (100 atoms, 40 k-points, spin-polarised): 2.5 min on 16 vCPUs (AMD EPYC).", "r²SCAN+rVV10 single point (100 atoms, 40 k-points, spin-polarised): 3.8 min on 16 vCPUs (AMD EPYC).", "Together these used 1.7 vCPU-hours."]}}